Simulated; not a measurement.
{"formula": "MgAu2F8", "space_group": "I-4", "property": "electric field gradients and quadrupole couplings", "method": {"name": "r²SCAN", "program": "dft", "known_error": "These runs use's own PAW data, which differ from the ground state's."}, "notes": ["The gradients are for atoms at rest. Vzz is the tensor's principal value of largest size. A coupling is the size of eQVzz/h, for the isotope's tabulated quadrupole moment Q (Stone, IAEA, INDC(NDS)-0833, 2021). A site's number counts its element's sites in the structure's order.", "Spin–orbit coupling is left out, which can move the gradients at and beside Au. In our tests it moved some heavy elements' by next to nothing, and Bi's in Bi₂Se₃ by over half.", "The remaining notes are on the crystal's structure and ground state.", "In our tests on compounds of Rh, Ir, Pd, Pt or Au with oxygen or a halogen, the gap in r²SCAN was typically 30 to 50% narrower than HSE06's, which may itself be too wide.", "With spin–orbit coupling a gap in r²SCAN is usually too narrow, so it needn't be nearer the real one than the gap without."], "values": {"sites": {"Mg1": {"Vzz_1e21_V_per_m2": 3.63, "asymmetry": 0.0, "isotope": "25Mg", "quadrupole_coupling_size_MHz": 17.5, "highest_NQR_line_MHz": 5.24}, "Mg2": {"Vzz_1e21_V_per_m2": 2.07, "asymmetry": 0.0, "isotope": "25Mg", "quadrupole_coupling_size_MHz": 9.98, "highest_NQR_line_MHz": 2.99}, "Au": {"Vzz_1e21_V_per_m2": -16.6, "asymmetry": 0.11, "Vzz_axis": "at 85° to its shortest bond (to F)", "isotope": "197Au", "quadrupole_coupling_size_MHz": 220, "highest_NQR_line_MHz": 110}, "F1": {"Vzz_1e21_V_per_m2": 25.5, "asymmetry": 0.12}, "F2": {"Vzz_1e21_V_per_m2": 20.7, "asymmetry": 0.17}, "F3": {"Vzz_1e21_V_per_m2": 26.4, "asymmetry": 0.11}, "F4": {"Vzz_1e21_V_per_m2": 20.7, "asymmetry": 0.04}}}, "structure": {"cell": {"a": 9.199, "c": 7.117}, "sites": [["Mg", "2a", 0, 0, 0], ["Mg", "2c", 0, 0.5, 0.25], ["Au", "8g", 0.1965, 0.2449, 0.6147], ["F", "8g", 0.0169, 0.1551, 0.6851], ["F", "8g", 0.0697, 0.7017, 0.3048], ["F", "8g", 0.08, 0.6009, 0.9567], ["F", "8g", 0.1177, 0.1728, 0.0367]], "relaxed_in": "r²SCAN", "starting_structure": "a guess, made by putting other elements into another crystal's structure, and relaxing or resizing it with learned potentials"}, "ground_state": {"method": "r²SCAN", "program": "dft", "energy_above_hull_meV_per_atom": 66, "magnetic_order": "none"}, "notes_on_the_results": {"notes": ["Among the atoms of Au, Vzz lies along 4 different directions.", "By Löwdin's projections in the DFT code, Au's d orbitals hold 8.81 electrons, and dxy + dx²−y² − (dxz + dyz)/2 − dz² is −0.89, with z along the axis of Vzz. These counts move charge from anions to cations, so they compare only between sites with like neighbours, and to about 0.03 electron. A positive imbalance makes Vzz more positive, but uneven p orbitals, which aren't counted, often outweigh it.", "The gradient at Au is less sure than the known error says. Those of linear gold(I) were 11 to 38% too small, and those of square-planar gold(III) up to 1.9 mm/s off, most of all where the measured one is near zero.", "The remaining notes are on the crystal's structure and ground state.", "The crystal lies 66 meV per atom above another structure of this formula, a measured one (COD 1510402) in space group P2_1/c."]}, "run_times": {"this_property": ["r²SCAN single point with electric field gradients (22 atoms, 160 k-points): 28 s on 4 vCPUs (Intel Xeon).", "r²SCAN single point (22 atoms, 160 k-points): 19 s on 16 vCPUs (Intel Xeon).", "Together these used 6.9 vCPU-minutes."]}}